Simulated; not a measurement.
{"material": "amorphous Ga₆₁Si₂₄In₈Zn₇ oxide", "family": "amorphous oxide semiconductors", "design": {"base": "Ga", "second": "Zn", "second_percent": 7, "third": "In", "third_percent": 8, "fourth": "Si", "fourth_percent": 24}, "nominal_atomic_percent": {"Ga": 23.6, "In": 3.09, "O": 61.32, "Si": 9.28, "Zn": 2.71}, "method": "One cell of this glass, which learned potentials quenched from the melt and DFT then relaxed. One cell's values scatter about the glass's. Springs kept the hot anions from pairing. So fast a quench leaves more disorder than a real glass has, and the composition may really crystallise or unmix. VASP then calculated the cells in r²SCAN+rVV10 at one k-point, without spin. A cell counts as relaxed if no force is over 0.15 eV/Å. A learned potential proposes how the ions follow a strain or a field, and directions in which it slides are pinned. That can leave one cell's modulus a fifth too high. The moduli are Voigt's averages, an upper bound. Neighbours are counted within 1.32 times the cation's usual distance to its three nearest anions, and their means are over the cations. The mean bond length averages each kind of bond's median. The formation energy is from the elements' crystals and molecules, whose runs had their own cutoff and k-meshes, with no correction. The electrons' responses are plain r²SCAN's. The spectrum is of independent electrons on a finer mesh, with the empty bands raised by HSE06's shift. Tauc's line is fitted where α is 30,000 to 200,000 per cm, and no gap is given where it ends well below the cells' lowest transitions. The index is at 633 nm, from ε∞ in a finite field, with that spectrum's dispersion.", "check_against_measurements": {"summary": "Against measurements on dense films and bulk glasses of oxides and oxynitrides, this method's mean error, and its root-mean-square error in a change, were: density 1% low and 5% (45 cases); Young's modulus 18% low and 21% (29 cases); index 1% high and 3% (34 cases); dielectric constant κ 3% low and 37% (76 cases); Tauc gap 13% low and 23% (31 cases, and 1 with no value). Over amorphous materials of all sorts, they were 1% high and 2% for 50 bond lengths, and 1% high and 13% for 53 coordination numbers. No formation energy or thermal conductivity was compared.", "properties": {"density": {"bar": "met", "least_change_taken_as_resolved": "12%"}, "Young's modulus": {"bar": "missed, with an error in a change of 21% (23% among films), against a bar of 11% and 64% for predicting no change", "least_change_taken_as_resolved": "26%"}, "refractive index": {"bar": "missed, with an error in a change of 4.1% among films, against a bar of 3.5% and 19% for predicting no change", "least_change_taken_as_resolved": "7%"}, "dielectric constant κ": {"bar": "missed, with an error in a change of 37% (45% among films), against a bar of 15% and 90% for predicting no change", "least_change_taken_as_resolved": "57%"}, "mean bond length": {"bar": "missed, with an error in a change of 2.7% among films, against a bar of 2% and 22% for predicting no change", "least_change_taken_as_resolved": "4%"}, "mean coordination number": {"bar": "missed, with an error in a change of 13% (15% among films), against a bar of 10% and 69% for predicting no change", "least_change_taken_as_resolved": "17%"}}}, "atoms_in_the_cell": {"Ga": 23, "In": 3, "O": 59, "Si": 9, "Zn": 2}, "density_g_per_cm3": 4.355, "youngs_modulus_gpa": 86.504, "mean_coordination": 4.378, "mean_bond_length_angstrom": 1.855, "formation_energy_ev_per_atom": -2.193, "static_dielectric_constant": 9.068, "refractive_index": 1.761, "bulk_modulus_gpa": 61.439, "shear_modulus_gpa": 34.182, "electronic_dielectric_constant": 3.025, "hse06_gap_between_levels_at_gamma_ev": 3.581, "failures": [], "structure_from_the_learned_potential": {"cubic_cell_side_angstrom": 10.834, "positions_angstrom": {"Ga": [[9.384, 0.106, 7.129], [9.758, 7.287, 6.502], [8.429, 4.225, 3.725], [8.694, 0.688, 10.128], [0.759, 6.911, 0.514], [7.097, 2.308, 1.631], [4.582, 1.215, 7.233], [3.572, 7.853, 1.61], [1.527, 0.67, 8.745], [9.284, 4.801, 0.922], [9.456, 8.43, 9.173], [1.548, 8.449, 8.343], [0.854, 1.917, 1.103], [8.401, 3.126, 6.854], [3.489, 0.191, 1.563], [10.814, 6.006, 3.704], [0.887, 3.156, 3.664], [1.556, 0.795, 5.927], [4.513, 6.433, 4.622], [9.538, 0.517, 2.49], [5.505, 7.956, 9.438], [5.693, 0.189, 10.054], [3.029, 3.788, 5.764]], "In": [[2.99, 4.775, 2.351], [5.083, 4.865, 7.618], [5.157, 9.863, 4.028]], "O": [[8.1, 1.285, 6.38], [8.868, 10.199, 8.8], [4.288, 9.415, 2.167], [10.525, 5.688, 6.405], [7.957, 1.383, 3.126], [10.32, 8.178, 10.732], [4.485, 10.469, 6.091], [4.024, 0.881, 3.234], [6.37, 9.311, 10.19], [10.166, 3.155, 6.603], [8.124, 7.592, 5.72], [2.268, 5.584, 0.525], [4.134, 7.289, 10.657], [9.229, 2.128, 9.065], [5.452, 2.799, 2.141], [9.861, 9.699, 3.218], [4.74, 8.337, 7.844], [7.475, 4.462, 7.779], [8.291, 5.227, 10.309], [4.082, 6.493, 2.788], [0.276, 0.647, 7.309], [2.734, 0.988, 7.423], [6.802, 8.186, 3.593], [5.745, 1.92, 4.714], [8.025, 3.892, 1.944], [8.578, 6.075, 3.672], [6.217, 6.276, 8.93], [6.948, 10.659, 4.737], [1.846, 2.362, 5.034], [10.831, 7.722, 4.653], [5.865, 0.959, 8.43], [10.49, 5.972, 1.7], [3.852, 5.517, 6.039], [9.854, 0.311, 0.668], [10.641, 8.363, 7.729], [1.789, 4.13, 7.059], [1.646, 5.158, 3.896], [9.66, 9.796, 5.702], [4.159, 0.674, 10.824], [6.244, 5.84, 4.777], [3.787, 5.031, 9.193], [4.472, 3.024, 6.801], [2.413, 8.868, 6.844], [1.78, 6.966, 9.422], [4.351, 8.212, 5.14], [1.953, 3.056, 2.049], [1.261, 10.287, 4.702], [1.688, 0.281, 1.325], [0.965, 2.005, 9.89], [7.16, 1.175, 0.19], [8.659, 6.952, 8.354], [3.899, 3.632, 3.984], [1.512, 9.875, 9.514], [1.763, 8.15, 1.434], [10.719, 4.362, 8.795], [10.308, 3.34, 0.378], [7.784, 3.156, 5.021], [10.74, 1.8, 2.772], [10.226, 4.217, 3.859]], "Si": [[4.741, 2.328, 3.516], [3.993, 8.962, 6.583], [7.756, 5.701, 8.887], [3.07, 6.133, 10.032], [10.488, 3.005, 9.626], [0.241, 4.376, 7.154], [7.381, 6.908, 4.42], [10.797, 9.374, 4.56], [7.313, 1.455, 4.793]], "Zn": [[8.187, 9.299, 4.418], [0.694, 9.698, 0.514]]}}, "structure_relaxed_by_dft": {"cubic_cell_side_angstrom": 10.769, "positions_angstrom": {"Ga": [[9.413, 10.679, 7.047], [9.702, 7.129, 6.635], [8.455, 4.121, 3.805], [8.632, 0.765, 10.017], [0.79, 6.837, 0.444], [7.046, 2.272, 1.652], [4.643, 1.267, 7.128], [3.594, 7.772, 1.591], [1.579, 0.726, 8.658], [9.178, 4.772, 0.962], [9.313, 8.411, 9.195], [1.456, 8.46, 8.305], [0.814, 1.894, 1.089], [8.385, 2.975, 6.969], [3.453, 0.186, 1.567], [0.236, 6.056, 3.515], [0.95, 3.232, 3.599], [1.579, 0.761, 5.843], [4.18, 6.385, 4.615], [9.489, 0.56, 2.464], [5.429, 7.939, 9.309], [5.65, 0.232, 9.973], [2.98, 3.684, 5.841]], "In": [[3.211, 4.601, 2.191], [5.113, 5.051, 7.324], [5.133, 9.761, 4.027]], "O": [[8.142, 1.16, 6.373], [8.763, 10.162, 8.758], [4.314, 9.35, 2.115], [0.186, 5.872, 6.527], [7.881, 1.305, 3.122], [10.258, 8.149, 10.698], [4.497, 10.381, 6.062], [3.991, 0.846, 3.253], [6.334, 9.274, 10.062], [10.056, 3.392, 6.513], [8.154, 7.457, 5.749], [2.321, 5.487, 0.447], [4.107, 7.265, 10.552], [9.164, 2.227, 8.955], [5.395, 2.776, 2.163], [9.816, 9.619, 3.057], [4.529, 8.177, 7.737], [7.445, 4.407, 7.76], [8.096, 5.172, 10.342], [4.177, 6.387, 2.73], [0.292, 0.676, 7.23], [2.785, 1.026, 7.322], [6.587, 8.057, 3.793], [5.724, 1.801, 4.752], [8.065, 3.755, 2.01], [8.009, 5.864, 3.685], [6.228, 6.333, 8.772], [6.969, 10.492, 4.734], [1.834, 2.368, 4.981], [0.123, 7.668, 4.405], [5.919, 0.983, 8.346], [10.408, 5.973, 1.649], [3.461, 5.506, 6.015], [9.828, 0.447, 0.625], [10.463, 8.472, 7.695], [1.789, 3.811, 7.239], [1.811, 5.132, 3.665], [9.665, 9.68, 5.522], [4.089, 0.686, 10.732], [5.908, 5.985, 5.373], [3.834, 5.11, 8.957], [4.546, 3.086, 6.746], [2.255, 9.017, 6.802], [1.729, 6.945, 9.353], [4.022, 8.192, 5.032], [2.02, 2.975, 1.984], [1.299, 10.261, 4.53], [1.641, 0.256, 1.39], [0.973, 2.041, 9.809], [7.097, 1.181, 0.181], [8.73, 6.804, 8.382], [3.933, 3.604, 4.022], [1.495, 9.878, 9.482], [1.77, 8.037, 1.456], [10.635, 4.453, 8.811], [10.251, 3.35, 0.393], [7.768, 3.031, 5.06], [10.627, 1.905, 2.787], [10.243, 4.386, 3.891]], "Si": [[4.727, 2.275, 3.566], [3.833, 8.933, 6.504], [7.692, 5.618, 8.869], [3.073, 6.101, 9.884], [10.451, 3.056, 9.578], [0.333, 4.411, 7.196], [7.128, 6.779, 4.653], [0.035, 9.296, 4.378], [7.315, 1.357, 4.82]], "Zn": [[8.173, 9.114, 4.279], [0.692, 9.619, 0.549]]}}, "run_times": ["melt and quench on the learned potential PET-MAD-S 1.6 (with VASP's single points, to correct its pressure), 6 runs (96 to 98 atoms): 1,970 to 3,401 s each on 16 vCPUs (AMD EPYC, Intel Xeon).", "r²SCAN+rVV10 relaxation in VASP, 6 runs (96 to 98 atoms): 657 to 4,514 s each on 16 vCPUs (AMD EPYC, Intel Xeon).", "r²SCAN response to a field in VASP, 4 runs (96 to 98 atoms): 941 to 2,400 s each on 16 vCPUs (AMD EPYC, Intel Xeon).", "r²SCAN+rVV10 force constants in VASP, 4 runs (96 to 98 atoms): 1,223 to 1,534 s each on 16 vCPUs (AMD EPYC, Intel Xeon).", "r²SCAN+rVV10 elastic constants in VASP, 6 runs (96 to 98 atoms): 1,931 to 4,830 s each on 16 vCPUs (AMD EPYC, Intel Xeon).", "HSE06 levels in VASP, 4 runs (96 to 98 atoms): 314 to 437 s each on 16 vCPUs (AMD EPYC).", "r²SCAN optical spectrum in VASP, 4 runs (96 to 98 atoms): 1,167 to 2,805 s each on 16 vCPUs (AMD EPYC, Intel Xeon)."]}